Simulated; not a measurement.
{"formula": "K2NaAlBi2", "space_group": "Ibam", "property": "orbital make-up of the electronic states", "method": {"name": "r²SCAN+rVV10, with Löwdin's projections of the states", "program": "our DFT code", "known_error": "In our tests on 61 crystals, our DFT code and VASP agreed within 0.05 eV on a centre and 1 point on a share nine times in ten, but another choice of orbitals often changes a share by 10 to 60% of itself, and typically moves a centre by 0.1 eV, or by 0.3 for an early metal's d and 0.7 for a metal's p."}, "notes": ["Our DFT code projects the states on free atoms' orbitals, made orthogonal by Löwdin's method, and our own script averages over energy, so counts and shares are approximate.", "A shell's centre is the mean energy of the middle 80% of its filled states, over all its element's atoms, and its marks are the means around their 10% and 90% points. Its count includes its share of the bonds, so a formally empty shell has one too.", "Energies are from the valence-band top, and states are counted down to −17 eV. A shell may have gaps between its marks, so its centre is a mean and needn't be a level. Weight in a distant band can pull a mark far out, and the centre too.", "The shares of the highest filled and the lowest empty state are means over any states that are degenerate with them. Those within 0.3 eV can differ, since a flatter band nearby can outweigh that state.", "These states are calculated without spin–orbit coupling, which would split Bi 6p, and could mix or swap the make-up of the band edges.", "The remaining notes are on the crystal's structure and ground state.", "The ground state's two gaps alone don't show whether spin–orbit coupling has inverted the bands.", "Without spin–orbit coupling, the gap in r²SCAN+rVV10 of a compound of Pb, Bi or Po can be far wider than the real one, as it is in PbTe and Bi₂Te₃.", "With spin–orbit coupling a gap in r²SCAN+rVV10 is usually too narrow, unless the bands are inverted, so it needn't be nearer the real one than the gap without."], "caution": "Some of these results are doubtful; see the notes after them.", "values": {"filled_shells": {"K 3p": {"electrons_per_atom": 6.0, "centre_eV": -14.8, "lower_mark_eV": -14.9, "upper_mark_eV": -14.7}, "Al 3p": {"electrons_per_atom": 1.9, "centre_eV": null, "lower_mark_eV": null, "upper_mark_eV": -1.1}, "Bi 6s": {"electrons_per_atom": 1.7, "centre_eV": -10.11, "lower_mark_eV": -10.7, "upper_mark_eV": -7.3}, "Bi 6p": {"electrons_per_atom": 4.2, "centre_eV": -1.32, "lower_mark_eV": -3.8, "upper_mark_eV": -0.2}}, "shares_within_0.3_eV_of_the_valence_band_top_percent": {"Bi 6p": 93, "Al 3p": 1, "the rest": 6}, "shares_within_0.3_eV_of_the_conduction_band_bottom_percent": {"Bi 6p": 21, "Al 3p": 7, "Bi 6s": 5, "the rest": 67}, "shares_of_the_highest_filled_state_percent": {"Bi 6p": 97, "the rest": 3}, "shares_of_the_lowest_empty_state_percent": {"Bi 6s": 29, "Bi 6p": 6, "the rest": 66}}, "structure": {"cell": {"a": 7.134, "b": 16.021, "c": 7.059}, "sites": [["K", "8j", 0.2341, 0.1699, 0], ["Na", "4a", 0, 0, 0.25], ["Al", "4b", 0.5, 0, 0.25], ["Bi", "8j", 0.2089, 0.3978, 0]], "relaxed_in": "r²SCAN+rVV10", "starting_structure": "a calculated one from the Open Quantum Materials Database"}, "ground_state": {"method": "r²SCAN+rVV10", "program": "our DFT code", "energy_above_hull_meV_per_atom": 0, "magnetic_order": "none"}, "notes_on_the_results": {"notes": ["Part of Al 3p lies far down, among the s bands, which pull its lower mark down to −10.1 eV, and can pull its centre too, which comes out at −3.43 eV, so neither is given as a value.", "The highest energy at which K 3p holds most of the states is −14.72 eV, and the next band begins 3.85 eV above that.", "The rest of the states lies in shells that aren't named, such as most elements' outer s, or in no orbital, as between the atoms. At the conduction-band bottom it is so large that the named shells are a poor description. Most metals' empty p shells aren't projected on, so their neighbours' counts and shares take in part of that weight."]}, "run_times": {"this_property": ["Our DFT code, r²SCAN+rVV10 single point with density of states (12 atoms, 4×4×4 k-mesh, 9×9×9 k-mesh for the density of states): 41 s on 16 vCPUs (Intel Xeon)."]}}